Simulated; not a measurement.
{"formula": "CuAmOTe", "space_group": "P4/nmm", "property": "orbital make-up of the electronic states", "method": {"name": "r²SCAN, with Löwdin's projections of the states", "program": "our DFT code", "known_error": "In our tests on 61 crystals, our DFT code and VASP agreed within 0.05 eV on a centre and 1 point on a share nine times in ten, but another choice of orbitals often changes a share by 10 to 60% of itself, and typically moves a centre by 0.1 eV, or by 0.3 for an early metal's d and 0.7 for a metal's p."}, "notes": ["Our DFT code projects the states on free atoms' orbitals, made orthogonal by Löwdin's method, and our own script averages over energy, so counts and shares are approximate.", "A shell's centre is the mean energy of the middle 80% of its filled states, over all its element's atoms, and its marks are the means around their 10% and 90% points. Its count includes its share of the bonds, so a formally empty shell has one too.", "What a shell has below the lowest energy that is counted, as in the 2s bands of N, O and F, is left out, so its count can be short.", "Energies are from the Fermi level, and states are counted down to −12 eV, or −17 for Te 5s. A shell may have gaps between its marks, so its centre is a mean and needn't be a level. Weight in a distant band can pull a mark far out, and the centre too.", "In reality the 5f states of Am are much changed by spin–orbit coupling and by correlation, which are left out, so their figures are only a rough guide.", "Densities of states are of both spins, and are converged to about 5%, except beside narrow peaks and in dips. Those at the Fermi level are averaged over about 0.1 eV, so beside a steep edge they take in its tail.", "The rest of the states lies in shells that aren't named, such as most elements' outer s, or in no orbital, as between the atoms. Most metals' empty p shells aren't projected on, so their neighbours' counts and shares take in part of that weight.", "The d shell of Am is wide enough to take in part of the neighbours' states, so its weight in the filled states and at the Fermi level can be too high.", "These states are calculated without spin–orbit coupling, which would split Te 5p.", "The remaining notes are on the crystal's structure and ground state.", "Nearly all the compounds of Am from which the hull is built are copies of like elements' compounds, so a missing competing phase is likelier than usual.", "A partly filled 5f shell has several states in r²SCAN, and a calculation can end in one that is up to 0.1 eV per atom above the lowest, with another gap and another ranking of the magnetic orders. In our tests, r²SCAN's volumes for metals with moments on americium ran from 4 to 15% too large. In our tests against measurement, r²SCAN bound trivalent americium too weakly, by about 0.8 eV for each Am atom, and tetravalent by 0.4. So it can make americium divalent where it really isn't.", "The ground state's moments on americium are the spins alone, without the orbital moments that spin–orbit coupling brings. In trivalent americium, the usual kind, the orbital moment cancels the spin, so americium may really have no moment.", "DFT can miss strong correlation in the 5f bands of americium, so the real states at the Fermi level may be quite different.", "r²SCAN can give a metal moments that are too large, or that the real one lacks, and can choose the wrong order."], "caution": "The crystal's structure or ground state is in some doubt; see the notes after the results.", "structure": {"origin_choice": 2, "cell": {"a": 4.049, "c": 9.613}, "sites": [["Cu", "2a", 0.75, 0.25, 0], ["Am", "2c", 0.25, 0.25, 0.3786], ["O", "2b", 0.75, 0.25, 0.5], ["Te", "2c", 0.25, 0.25, 0.825]], "relaxed_in": "r²SCAN", "starting_structure": "a guess, made by putting other elements into another crystal's structure, with its cell estimated from like compounds, by learned potentials and a fit to DFT's volumes"}, "values": {"filled_shells": {"Cu 3d": {"electrons_per_atom": 9.8, "centre_eV": -2.57, "lower_mark_eV": -3.9, "upper_mark_eV": -1.3}, "Am 6d": {"electrons_per_atom": 1.4, "centre_eV": -4.33, "lower_mark_eV": -8.2, "upper_mark_eV": -1.2}, "Am 5f": {"electrons_per_atom": 6.4, "centre_eV": -0.86, "lower_mark_eV": -2.2, "upper_mark_eV": -0.3}, "O 2p": {"electrons_per_atom": 4.7, "centre_eV": -4.25, "lower_mark_eV": -5.2, "upper_mark_eV": -3.0}, "Te 5s": {"electrons_per_atom": 1.7, "centre_eV": -11.8, "lower_mark_eV": -12.3, "upper_mark_eV": -8.4}, "Te 5p": {"electrons_per_atom": 4.6, "centre_eV": -3.33, "lower_mark_eV": -5.5, "upper_mark_eV": -0.7}}, "states_at_the_fermi_level_per_eV_per_atom": 0.53, "mean_states_per_eV_per_atom_in_ranges_from_the_fermi_level": {"−1.5 to 0 eV": 1.47, "−0.3 to 0 eV": 0.71, "0 to 0.3 eV": 0.69, "0 to 1.5 eV": 0.17}, "shares_at_the_fermi_level_percent": {"Am 5f": 56, "Te 5p": 22, "Cu 3d": 10, "O 2p": 6, "Am 6d": 4, "the rest": 3}, "states_at_the_fermi_level_per_eV_per_atom_of_its_element": {"Cu 3d": 0.21, "Am 6d": 0.078, "Am 5f": 1.19, "O 2p": 0.12, "Te 5s": 0.009, "Te 5p": 0.48}}, "ground_state": {"method": "r²SCAN", "program": "our DFT code", "energy_above_hull_meV_per_atom": 10, "magnetic_order": "ferromagnetic"}, "notes_on_the_results": {"notes": ["Within 1.5 eV of the Fermi level the density of states, per eV and atom and averaged over about 0.1 eV, is highest (2.07) at −1.20 eV. It stays above half of that from −1.53 to −0.28 eV, which reaches beyond those 1.5 eV. Within 1.5 eV of the Fermi level it is lowest (0.000) at +1.25 eV.", "The remaining notes are on the crystal's structure and ground state.", "Spin–orbit coupling takes the ground state's density of states at the Fermi level from 0.53 to 0.72 per eV per atom. So large a change may come from a sharp peak, and is then unreliable."]}, "run_times": {"this_property": ["Our DFT code, r²SCAN single point with density of states (8 atoms, 324 k-points, 1,792-point k-mesh for the density of states, spin-polarised): 36 s on 16 vCPUs (Intel Xeon)."]}}